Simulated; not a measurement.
{"formula": "Na4Np3VS8", "space_group": "R-3m", "property": "band gap", "method": {"name": "HSE06, without phonons or spin–orbit coupling", "program": "The DFT code, with its own PAW data", "known_error": "We have no test on such magnets, and in our tests on four magnetic dioxides of actinides HSE06 missed the measured gap by 0.3 eV on average."}, "notes": ["HSE06 can open a false gap in a magnetic chalcogenide, pnictide or intermetallic compound of V, Cr, Fe, Co or Ni that is really a metal, or make a real gap far too wide: in one of our tests three times the measured one.", "HSE06 with spin–orbit coupling isn't set up here for magnets.", "Spin–orbit coupling, which is left out, splits a partly filled f shell, and may change this gap markedly.", "The remaining notes are on the crystal's structure and ground state.", "A partly filled 5f shell has several states in r²SCAN, and a calculation can end in one that is up to 0.1 eV per atom above the lowest, with another gap and another ranking of the magnetic orders.", "The ground state's moments on neptunium are the spins alone, without the orbital moments that spin–orbit coupling brings. The real moments on neptunium, and their order, may be quite different, or they may vanish.", "Without a U, r²SCAN can turn an insulating sulfide or selenide with moments into a metal, as r²SCAN did GaV₄S₈ in our tests, though most such metals had no gap in HSE06 either.", "r²SCAN can give a metal moments that are too large, or that the real one lacks, and can choose the wrong order."], "caution": "The crystal's structure or ground state is in some doubt; see the notes after the results.", "values": {"band_gap_eV": 0.43, "gap_type": null, "least_direct_gap_eV": null, "band_gap_with_spin_orbit_eV": null}, "structure": {"cell": {"a": 7.895, "c": 19.971}, "sites": [["Na", "3a", 0, 0, 0], ["Na", "9e", 0.5, 0, 0], ["Np", "9d", 0.5, 0, 0.5], ["V", "3b", 0, 0, 0.5], ["S", "6c", 0, 0, 0.2453], ["S", "18h", 0.1607, 0.8393, 0.5751]], "relaxed_in": "r²SCAN", "starting_structure": "a calculated one from the Alexandria database"}, "ground_state": {"method": "r²SCAN", "program": "dft", "energy_above_hull_meV_per_atom": 20, "band_gap_eV": 0.0, "band_gap_with_spin_orbit_eV": 0.0, "magnetic_order": "ferrimagnetic", "kind_of_order_is_decided_in_this_method": false}, "notes_on_the_results": {"notes": ["By itself the majority spin has a gap of 0.43 eV, and the minority spin one of 2.73.", "The band edges were sought over the whole zone, but the least direct gap wasn't.", "HSE06's state is the lowest that the DFT code found in a search among other orbitals, spin states and valences, in the ground state's cell and magnetic order.", "It lies 2.7 meV per atom below the state that HSE06 reaches without a search, which has no gap.", "Atoms of Np whose moments are alike in size in r²SCAN, at about 3.39 μB, have from 3.17 to 3.71 μB in it.", "Its electrons have less symmetry than the structure, which wasn't relaxed in that state.", "A distortion would probably widen the gap.", "The search can miss a lower state, and doesn't try orders of the charges or orbitals that need a larger cell.", "The gap is from a k-mesh of 50 points, and changes by under 1% on one of 147.", "The remaining notes are on the crystal's structure and ground state.", "The magnetic order is undecided, since the lowest states are too close to rank with confidence.", "The ground state's Fermi level lies about 0.3 eV below a gap of about 0.5 eV, with 1 hole between them for every 16 atoms. r²SCAN puts the filled 5f levels of neptunium too high and the empty ones too low, which can close a gap, and then makes its magnetic order unreliable."]}, "run_times": {"this_property": ["HSE06 single point (16 atoms, 50 k-points, spin-polarised): 57 s on 16 vCPUs (Intel Xeon).", "HSE06 search for a lower state of the electrons (16 atoms, 50 k-points, spin-polarised): 17 min on 16 vCPUs (Intel Xeon).", "HSE06 single point with a search for the band edges (16 atoms, 50 k-points, spin-polarised): 46 s on 16 vCPUs (Intel Xeon).", "HSE06 single point with a search for the band edges, on a denser k-mesh (16 atoms, 147 k-points, spin-polarised): 1.9 min on 16 vCPUs (Intel Xeon).", "Together these used 5.4 vCPU-hours."]}}